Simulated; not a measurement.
{"formula": "TaO2", "space_group": "P4_2/mnm", "property": "surface energy and work function", "of": {"face": "(0 0 1)", "termination": "TaO2, with TaO2 at 1.43 Å beneath it as cut"}, "method": {"name": "r²SCAN on a slab", "program": "dft", "known_error": "In our r²SCAN tests, work functions were 0.2 eV too low on average and up to 0.7 (37 faces of 16 crystals), and five elements' mean surface energies within 21% of measurement; compounds' are untested."}, "notes": ["The surface stress is rough: in our test on one face of a metal, it went from 0.8 to 1.9 N/m with the mesh and the thickness.", "The cut breaks 16.2 Ta–O (2.08 Å) bonds per nm², for the two new faces together.", "The slab is bare and stoichiometric. A learned potential (PET-OMat) chose its cut and starting positions, from which r²SCAN relaxed it, with its middle held. A reconstruction may have been missed, and no other thickness was tried.", "The values leave out spin–orbit coupling.", "The remaining notes are on the crystal's structure and ground state.", "A real form can lie above another if it is made at high pressure or temperature. DFT can also misrank two forms, as r²SCAN puts rutile above anatase, and hcp Co above bcc."], "values": {"surface_energy_J_per_m2": 1.48, "work_function_eV": 3.24, "tensile_surface_stress_averaged_over_directions_N_per_m": 2.2, "outer_atoms_move_out_from_slab_middle_A": {"Ta": -0.27, "O": 0.04}}, "structure": {"cell": {"a": 4.963, "c": 2.852}, "sites": [["Ta", "2a", 0, 0, 0], ["O", "4f", 0.2849, 0.2849, 0]], "relaxed_in": "r²SCAN", "starting_structure": "a calculated one from the Materials Project", "slab": {"atoms": 30, "thickness_A": 14.3, "surface_cell": {"a": 4.96, "b": 4.96, "gamma": 90.0}}}, "ground_state": {"method": "r²SCAN", "program": "dft", "energy_above_hull_meV_per_atom": 84, "magnetic_order": "none"}, "notes_on_the_results": {"notes": ["Another cut of this face gives 1.42 J/m².", "The remaining notes are on the crystal's structure and ground state.", "Another structure of this formula, in space group I4_1/a, lies 44 meV per atom below the crystal."]}, "run_times": {"this_property": ["The learned potential PET-OMat, first guess at the structure, which DFT may not use (6 atoms): 10 s on 4 vCPUs (Intel Xeon).", "The learned potential PET-OMat, screening and relaxations of candidate slabs, 3 runs (at most 112 atoms): from 48 s (1 face) to 3.5 min (11 faces) on 16 vCPUs (Intel Xeon), summing to 5.6 min.", "r²SCAN relaxation in a fixed cell, 4 runs (cell with vacuum): from 98 s (30 atoms, 64 k-points, 5 steps) to 5.0 min (60 atoms, 36 k-points, 6 steps) on 16 vCPUs, summing to 11 min.", "r²SCAN single point, 5 runs: from 12 s (12 atoms, 1,472 k-points) to 2.3 min (60 atoms, 64 k-points, cell with vacuum) on 16 vCPUs, summing to 3.8 min.", "r²SCAN single point, 3 runs (6 atoms): from 7 s (2,783 k-points) to 18 s (2,888 k-points) on 4 vCPUs (AMD EPYC), summing to 37 s.", "Together these used 5.4 vCPU-hours.", "These runs were for 4 cuts of its faces together."]}}